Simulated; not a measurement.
{"formula": "LiSrMnCl6", "space_group": "C2", "property": "effective masses", "method": {"name": "r²SCAN+U+rVV10 without spin–orbit coupling or phonons, as the bare bands' conductivity masses, averaged over each edge's carriers at 300 K", "program": "The DFT code and BoltzTraP2 26.3.1"}, "notes": ["A carrier's mass is the harmonic mean over directions.", "The distance to the next band is the least at one k-point, among the states within 0.1 eV of the edge.", "A density-of-states mass is that of one band with both spins which would hold as many carriers.", "The moments are held in their order, which a real crystal may have lost at 300 K. Another order, even of nearly the same energy, can halve or double a heavy mass.", "These masses can depend strongly on the U, and with the same U two codes differed by a quarter in one of our tests. Real carriers in such a crystal may hop as small polarons, which are left out.", "Coordinates of k are in the reciprocal axes of the conventional cell.", "The remaining notes are on the crystal's structure and ground state.", "In our tests on five chlorides and bromides, the gap in r²SCAN with a U was up to 1.5 eV too narrow.", "r²SCAN+U+rVV10 can choose the wrong magnetic order, or give one to a crystal that really has none.", "With a U, an order of the d orbitals can distort a crystal far more than it really does."], "caution": "Some of these results are doubtful; see the notes after them.", "values": {"electron_mass_mₑ": 4.9, "electron_masses_by_direction_mₑ": {"at 14° from [101]": 2.8, "along b": 5.1, "at 10° from [10−1]": 18}, "electron_density_of_states_mass_mₑ": 4.1, "effective_density_of_conduction_states_at_300_K_per_cm3": 2.1e+20, "conduction_bottom_at": "zone-boundary point k = (0, 1, 0.5)", "distance_to_the_next_conduction_band_of_its_spin_eV": "over 5", "distance_to_the_conduction_bottom_of_the_other_spin_eV": 2.73, "hole_mass_mₑ": 4.3, "hole_masses_by_direction_mₑ": {"at 11° from [10−1]": 1.8, "at 15° from [101]": 13, "along b": 14}, "hole_density_of_states_mass_mₑ": 3.4, "effective_density_of_valence_states_at_300_K_per_cm3": 1.6e+20, "valence_top_at": "zone-boundary point k = (0, 0, 0.5)", "distance_to_the_next_valence_band_of_its_spin_eV": 0.41, "distance_to_the_valence_top_of_the_other_spin_eV": 0.52}, "structure": {"cell": {"a": 6.61, "b": 10.651, "c": 6.204, "beta": 92.86}, "sites": [["Li", "2a", 0, 0, 0], ["Sr", "2b", 0, 0.3171, 0.5], ["Mn", "2a", 0, 0.6537, 0], ["Cl", "4c", 0.129, 0.813, 0.2229], ["Cl", "4c", 0.1707, 0.5045, 0.2128], ["Cl", "4c", 0.1908, 0.1397, 0.2371]], "relaxed_in": "r²SCAN+U+rVV10 (U = 1.7 eV on Mn)", "starting_structure": "a calculated one from the Alexandria database"}, "ground_state": {"method": "r²SCAN+U+rVV10", "program": "dft", "energy_above_hull_meV_per_atom": 49, "magnetic_order": "ferromagnetic", "kind_of_order_is_decided_in_this_method": false}, "notes_on_the_results": {"notes": ["Electrons, whose edge lies at the zone-boundary point k = (0, 1, 0.5): 2.75 mₑ at 14° from [101], 5.06 along b and 18.4 at 10° from [10−1], with a harmonic mean of 4.87. Their density-of-states mass, that of one band with both spins which would hold as many carriers as all their valleys do, is 4.11 mₑ. At the edge's own wavevector, the next band of its spin lies 5.61 eV higher. Among the states within 0.1 eV of the edge, that vertical distance falls to about 5.21 eV. The other spin's edge lies about 2.73 eV higher.", "The gap of these bands, 0.66 eV, is well under HSE06's, 1.73, but HSE06 can overstate the gaps of such compounds, so either may be the nearer.", "The remaining notes are on the crystal's structure and ground state.", "The crystal's relaxation began in space group P312 with 9 atoms in the primitive cell, and didn't keep that symmetry.", "The magnetic order is undecided, since the lowest states are too close to rank with confidence.", "The gap depends on the order: in r²SCAN+U+rVV10 and on the same k-points, another state, with opposed spins and no net moment, has a gap that is 0.14 eV wider."], "on_the_method": {"known_error": "We have no test on magnets or on bands as narrow as its electrons' and holes', whose masses depend strongly on the functional and the U, and whose real carriers often hop as small polarons."}}, "run_times": {"this_property": ["r²SCAN+U+rVV10 single point with band energies, 6 runs (9 atoms, 192 k-points, spin-polarised): from 16 s (bands at 1 k-point) to 62 s (bands at 320 k-points) on 16 vCPUs (Intel Xeon), summing to 3.9 min.", "BoltzTraP2, band interpolation and Boltzmann transport (9 atoms, 3 bands, 562 irreducible k-points): 8 s on 4 vCPUs (AMD EPYC).", "Together these used 63 vCPU-minutes."]}}